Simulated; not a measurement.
{"formula": "TlInSe2", "space_group": "I4/mcm", "property": "the band gap as a Kohn–Sham gap plus an explicit derivative discontinuity", "method": {"name": "the GLLB-SC potential, starting from the crystal as relaxed in r²SCAN+rVV10", "program": "GPAW 26.7.0", "run_in": "GLLB-SC", "in_general": "Kuisma and colleagues' potential (2010) models exact exchange, and jumps when an electron is added. It runs self-consistently on the ground state's structure, in any antiferromagnetic order, without spin–orbit coupling. Against measured gaps (Tran and Blaha's list, 2017), at measured cells, ours err by 0.35 eV without bias for 29 common s–p semiconductors. They average 0.8 eV too high for 19 wide-gap insulators, and 0.9 too low for four copper(I) compounds. GPAW gives the levels and the discontinuity, and our own scripts find the band edges. Any check in JDFTx uses pseudopotentials from an atomic solver of our own, since it can't read GPAW's files."}, "structure": {"cell": {"a": 8.06, "c": 6.859}, "sites": [["Tl", "4a", 0, 0, 0.25], ["In", "4b", 0, 0.5, 0.25], ["Se", "8h", 0.1736, 0.6736, 0]], "relaxed_in": "r²SCAN+rVV10", "starting_structure": "a measured one from the Crystallography Open Database"}, "values": {"band_gap_in_GLLB-SC_in_eV": 1.56, "excess_of_the_least_direct_gap_over_the_band_gap_in_GLLB-SC_in_eV": 0}, "notes_on_the_results": {"notes": ["Band gap in GLLB-SC, by GPAW, on the structure that r²SCAN+rVV10 gave: 1.56 eV, direct, at the zone-boundary point k = (1, 0, 0). Here k is in the reciprocal axes of the conventional cell.", "The Kohn–Sham levels lie 1.10 eV apart, and the derivative discontinuity raises the empty ones by 0.47 eV.", "We made the PAW file for Tl afresh with GPAW's generator, in GLLB-SC, on a finer radial grid than the supplied one's and with a weaker filter on the projectors. In GLLB-SC it's untested against an all-electron program.", "Spin–orbit coupling, which is left out, can change a gap with Tl by several tenths of an eV, and usually narrows it.", "Band gap in r²SCAN+rVV10 itself, by our DFT code in the ground state: 0.92 eV, direct, at the zone-boundary point k = (1, 0, 0)."]}, "run_times": {"this_calculation": ["GPAW, GLLB-SC ground state and band-edge search, with the making of its PAW files (8 atoms, 5×5×5 k-mesh): 3.0 min on 4 vCPUs (AMD EPYC)."]}}